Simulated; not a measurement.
{"formula": "BaPt2As2", "space_group": "C2/m", "property": "band gap", "method": {"name": "HSE06, without phonons or spin–orbit coupling", "program": "dft", "known_error": "In our tests HSE06 closed several narrow gaps, of up to 0.3 eV, and an optical one of 0.75 eV. A zero can also be false where the real crystal has a lower symmetry."}, "caution": "The crystal's structure or ground state is in some doubt; see the notes after the results.", "values": {"band_gap_eV": 0.0, "band_gap_with_spin_orbit_eV": null}, "structure": {"cell": {"a": 5.927, "b": 6.744, "c": 6.393, "beta": 116.21}, "sites": [["Ba", "2a", 0, 0, 0], ["Pt", "4h", 0, 0.209, 0.5], ["As", "4i", 0.387, 0, 0.6901]], "relaxed_in": "r²SCAN", "starting_structure": "a calculated one from the Alexandria database"}, "ground_state": {"method": "r²SCAN", "program": "dft", "energy_above_hull_meV_per_atom": 92, "band_gap_eV": 0.0, "band_gap_with_spin_orbit_eV": 0.0, "magnetic_order": "none"}, "notes_on_the_results": {"notes": ["HSE06 with spin–orbit coupling wasn't run, since so plain a metal would have no gap with it either.", "The remaining notes are on the crystal's structure and ground state.", "Another structure of this formula, one built by analogy with a form of BaPd₂As₂, in space group I4/mmm, lies 37 meV per atom below the crystal."]}, "run_times": {"this_property": ["HSE06 single point with band energies (5 atoms, 144 k-points, bands at 8 k-points): 22 s on 16 vCPUs (Intel Xeon)."]}}